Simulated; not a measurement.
{"formula": "Y6Mg5Au", "space_group": "Cmmm", "property": "electric field gradients and quadrupole couplings", "method": {"name": "r²SCAN", "program": "dft", "known_error": "These runs use's own PAW data, which differ from the ground state's."}, "notes": ["The gradients are for atoms at rest. Vzz is the tensor's principal value of largest size. A coupling is the size of eQVzz/h, for the isotope's tabulated quadrupole moment Q (Stone, IAEA, INDC(NDS)-0833, 2021). A site's number counts its element's sites in the structure's order.", "Spin–orbit coupling is left out, which can move the gradients at and beside Au. In our tests it moved some heavy elements' by next to nothing, and Bi's in Bi₂Se₃ by over half."], "caution": "Some of these results are doubtful; see the notes after them.", "values": {"sites": {"Y1": {"Vzz_1e21_V_per_m2": -2.58, "asymmetry": 0.67}, "Y2": {"Vzz_1e21_V_per_m2": -1.98, "asymmetry": 0.06}, "Mg1": {"Vzz_1e21_V_per_m2": 1.07, "asymmetry": 0.19, "isotope": "25Mg", "quadrupole_coupling_size_MHz": 5.15, "highest_NQR_line_MHz": 1.53}, "Mg2": {"Vzz_1e21_V_per_m2": -0.05, "asymmetry": 0.13, "isotope": "25Mg", "quadrupole_coupling_size_MHz": 0.221, "highest_NQR_line_MHz": 0.066}, "Mg3": {"Vzz_1e21_V_per_m2": -0.16, "asymmetry": 0.26, "isotope": "25Mg", "quadrupole_coupling_size_MHz": 0.785, "highest_NQR_line_MHz": 0.232}, "Au": {"Vzz_1e21_V_per_m2": -5.29, "asymmetry": 1.0, "isotope": "197Au", "quadrupole_coupling_size_MHz": 69.9, "highest_NQR_line_MHz": 40.3}}}, "structure": {"cell": {"a": 5.342, "b": 16.042, "c": 7.481}, "sites": [["Y", "4k", 0, 0, 0.2636], ["Y", "8n", 0, 0.3405, 0.2569], ["Mg", "2b", 0.5, 0, 0], ["Mg", "4i", 0, 0.1699, 0], ["Mg", "4j", 0, 0.1762, 0.5], ["Au", "2c", 0.5, 0, 0.5]], "relaxed_in": "r²SCAN", "starting_structure": "a calculated one from the Alexandria database"}, "ground_state": {"method": "r²SCAN", "program": "dft", "energy_above_hull_meV_per_atom": 34, "magnetic_order": "none"}, "notes_on_the_results": {"notes": ["At Au, a coarser mesh of k-points changes the gradient by 5%.", "By Löwdin's projections in the DFT code, Au's d orbitals hold 9.58 electrons, and dxy + dx²−y² − (dxz + dyz)/2 − dz² is −0.01, with z along the axis of Vzz. These counts move charge from anions to cations, so they compare only between sites with like neighbours, and to about 0.03 electron. A positive imbalance makes Vzz more positive, but uneven p orbitals, which aren't counted, often outweigh it.", "The gradient at Au is less sure than the known error says. Those of linear gold(I) were 11 to 38% too small, and those of square-planar gold(III) up to 1.9 mm/s off, most of all where the measured one is near zero.", "At Y1, Y2, Mg1, Mg2 and Mg3, a coarser mesh of k-points may change the gradient by up to a quarter, or by 0.04 × 10²¹ V/m² where it is small.", "Where the asymmetry is near 1, Vzz's sign and axis say little."]}, "run_times": {"this_property": ["r²SCAN single point with electric field gradients (12 atoms, 576 k-points): 2.6 min on 4 vCPUs (Intel Xeon).", "r²SCAN single point with electric field gradients on a coarser k-mesh as a check (12 atoms, 270 k-points): 64 s on 4 vCPUs (Intel Xeon).", "r²SCAN single point (12 atoms, 270 k-points): 13 s on 16 vCPUs (AMD EPYC).", "Together these used 18 vCPU-minutes."]}}